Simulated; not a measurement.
{"formula": "NiCuAuZn", "space_group": "F-43m", "property": "orbital make-up of the electronic states", "method": {"name": "r²SCAN, with Löwdin's projections of the states", "program": "our DFT code", "known_error": "In our tests on 61 crystals, our DFT code and VASP agreed within 0.05 eV on a centre and 1 point on a share nine times in ten, but another choice of orbitals often changes a share by 10 to 60% of itself, and typically moves a centre by 0.1 eV, or by 0.3 for an early metal's d and 0.7 for a metal's p."}, "notes": ["Our DFT code projects the states on free atoms' orbitals, made orthogonal by Löwdin's method, and our own script averages over energy, so counts and shares are approximate.", "A shell's centre is the mean energy of the middle 80% of its filled states, over all its element's atoms, and its marks are the means around their 10% and 90% points. Its count includes its share of the bonds, so a formally empty shell has one too.", "In our tests against measurement (in arXiv:1505.05245 and arXiv:2007.11150), r²SCAN put the d states of Zn and Cd 1.6 to 3.2 eV too high.", "Energies are from the Fermi level, and states are counted down to −12 eV, or −17 for Zn 3d. A shell may have gaps between its marks, so its centre is a mean and needn't be a level. Weight in a distant band can pull a mark far out, and the centre too.", "Densities of states are of both spins, and are converged to about 5%, except beside narrow peaks and in dips. Those at the Fermi level are averaged over about 0.1 eV, so beside a steep edge they take in its tail.", "These states are calculated without spin–orbit coupling, which would split Au 5d."], "caution": "Some of these results are doubtful; see the notes after them.", "values": {"filled_shells": {"Ni 3d": {"electrons_per_atom": 9.0, "centre_eV": -1.31, "lower_mark_eV": -3.3, "upper_mark_eV": -0.6}, "Cu 3d": {"electrons_per_atom": 9.8, "centre_eV": -2.93, "lower_mark_eV": -4.8, "upper_mark_eV": -2.1}, "Au 5d": {"electrons_per_atom": 9.7, "centre_eV": -5.16, "lower_mark_eV": -6.5, "upper_mark_eV": -2.3}, "Zn 3d": {"electrons_per_atom": 10.0, "centre_eV": -7.51, "lower_mark_eV": -7.8, "upper_mark_eV": -6.7}}, "states_at_the_fermi_level_per_eV_per_atom": 0.41, "mean_states_per_eV_per_atom_in_ranges_from_the_fermi_level": {"−1.5 to 0 eV": 1.21, "−0.3 to 0 eV": 0.46, "0 to 0.3 eV": 0.38, "0 to 1.5 eV": 0.31}, "shares_at_the_fermi_level_percent": {"Ni 3d": 44, "Cu 3d": 6, "Au 5d": 6, "Zn 3d": 1, "the rest": 44}, "states_at_the_fermi_level_per_eV_per_atom_of_its_element": {"Ni 3d": 0.71, "Cu 3d": 0.098, "Au 5d": 0.097, "Zn 3d": 0.008}}, "structure": {"cell": {"a": 5.955}, "sites": [["Ni", "4a", 0, 0, 0], ["Cu", "4b", 0.5, 0.5, 0.5], ["Au", "4c", 0.25, 0.25, 0.25], ["Zn", "4d", 0.75, 0.75, 0.75]], "relaxed_in": "r²SCAN", "starting_structure": "a calculated one from the Open Quantum Materials Database"}, "ground_state": {"method": "r²SCAN", "program": "our DFT code", "energy_above_hull_meV_per_atom": 85, "magnetic_order": "none"}, "notes_on_the_results": {"notes": ["Within 1.5 eV of the Fermi level the density of states, per eV and atom and averaged over about 0.1 eV, is highest (3.90) at −0.95 eV. It stays above half of that from −1.08 to −0.83 eV. Within 1.5 eV of the Fermi level it is lowest (0.25) at the upper end of that range.", "The rest of the states lies in shells that aren't named, such as most elements' outer s, or in no orbital, as between the atoms. At the Fermi level it is so large that the named shells are a poor description. Most metals' empty p shells aren't projected on, so their neighbours' counts and shares take in part of that weight."]}, "run_times": {"this_property": ["Our DFT code, r²SCAN single point with density of states (4 atoms, 10×10×10 k-mesh, 19×19×19 k-mesh for the density of states): 34 s on 4 vCPUs (Intel Xeon)."]}}